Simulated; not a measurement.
{"formula": "In4SbAs3", "space_group": "P-43m", "property": "orbital make-up of the electronic states", "method": {"name": "r²SCAN+rVV10, with Löwdin's projections of the states", "program": "our DFT code", "known_error": "In our tests on 61 crystals, our DFT code and VASP agreed within 0.05 eV on a centre and 1 point on a share nine times in ten, but another choice of orbitals often changes a share by 10 to 60% of itself, and typically moves a centre by 0.1 eV, or by 0.3 for an early metal's d and 0.7 for a metal's p."}, "notes": ["Our DFT code projects the states on free atoms' orbitals, made orthogonal by Löwdin's method, and our own script averages over energy, so counts and shares are approximate.", "A shell's centre is the mean energy of the middle 80% of its filled states, over all its element's atoms, and its marks are the means around their 10% and 90% points. Its count includes its share of the bonds, so a formally empty shell has one too.", "Energies are from the Fermi level, and states are counted down to −17 eV. A shell may have gaps between its marks, so its centre is a mean and needn't be a level. Weight in a distant band can pull a mark far out, and the centre too.", "Densities of states are of both spins, and are converged to about 5%, except beside narrow peaks and in dips. Those at the Fermi level are averaged over about 0.1 eV, so beside a steep edge they take in its tail.", "The rest of the states lies in shells that aren't named, such as most elements' outer s, or in no orbital, as between the atoms.", "These states are calculated without spin–orbit coupling, which would split In 5p and Sb 5p."], "caution": "The crystal's structure or ground state is in some doubt; see the notes after the results.", "structure": {"cell": {"a": 6.195}, "sites": [["In", "4e", 0.2582, 0.2582, 0.2582], ["Sb", "1a", 0, 0, 0], ["As", "3c", 0, 0.5, 0.5]], "relaxed_in": "r²SCAN+rVV10", "starting_structure": "an ordered model of a disordered alloy, made by putting other elements into a structure from the Materials Project or the Crystallography Open Database and relaxing it with the learned potential PET-OMat"}, "values": {"filled_shells": {"In 5s": {"electrons_per_atom": 1.1, "centre_eV": -5.89, "lower_mark_eV": -10.8, "upper_mark_eV": -3.2}, "In 5p": {"electrons_per_atom": 1.7, "centre_eV": null, "lower_mark_eV": null, "upper_mark_eV": -1.1}, "Sb 5s": {"electrons_per_atom": 1.4, "centre_eV": -9.16, "lower_mark_eV": -10.3, "upper_mark_eV": -5.4}, "Sb 5p": {"electrons_per_atom": 3.6, "centre_eV": -2.34, "lower_mark_eV": -5.5, "upper_mark_eV": -0.7}, "As 4s": {"electrons_per_atom": 1.5, "centre_eV": -10.74, "lower_mark_eV": -12.3, "upper_mark_eV": -7.3}, "As 4p": {"electrons_per_atom": 3.7, "centre_eV": -2.67, "lower_mark_eV": -5.6, "upper_mark_eV": -0.9}}, "states_at_the_fermi_level_per_eV_per_atom": 0.002, "mean_states_per_eV_per_atom_in_ranges_from_the_fermi_level": {"−1.5 to 0 eV": 0.42, "−0.3 to 0 eV": 0.095, "0 to 0.3 eV": 0.0, "0 to 1.5 eV": 0.043}, "shares_at_the_fermi_level_percent": {"As 4p": 60, "Sb 5p": 26, "In 5p": 11, "In 5s": 1, "the rest": 2}, "states_at_the_fermi_level_per_eV_per_atom_of_its_element": {"In 5s": 0.0, "In 5p": 0.0, "Sb 5s": 0.0, "Sb 5p": 0.004, "As 4s": 0.0, "As 4p": 0.003}}, "ground_state": {"method": "r²SCAN+rVV10", "program": "our DFT code", "energy_above_hull_meV_per_atom": 18, "magnetic_order": "none"}, "notes_on_the_results": {"notes": ["Part of In 5p lies far down, among the s bands, which pull its lower mark down to −10.7 eV, and can pull its centre too, which comes out at −3.96 eV, so neither is given as a value.", "Within 1.5 eV of the Fermi level the density of states, per eV and atom and averaged over about 0.1 eV, is highest (0.72) at −0.80 eV. Unaveraged, it is under 0.002, as in a gap or a very light band, from about +0.01 to +0.51 eV.", "The remaining notes are on the crystal's structure and ground state.", "The ground state's bands, in r²SCAN+rVV10, touch or overlap only slightly, and that functional can close a real gap."]}, "run_times": {"this_property": ["Our DFT code, r²SCAN+rVV10 single point with density of states (8 atoms, 6×6×6 k-mesh, 11×11×11 k-mesh for the density of states): 30 s on 4 vCPUs (AMD EPYC)."]}}